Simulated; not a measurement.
{"formula": "Sr5Ga2F16", "space_group": "Ccce", "property": "band gap", "method": {"name": "HSE06, without phonons or spin–orbit coupling, but for the values that name the coupling", "program": "dft"}, "structure": {"origin_choice": 2, "cell": {"a": 7.525, "b": 12.625, "c": 14.233}, "sites": [["Sr", "4a", 0, 0.25, 0.25], ["Sr", "8g", 0, 0.25, 0.5335], ["Sr", "8h", 0.25, 0, 0.118], ["Ga", "8h", 0.25, 0, 0.3678], ["F", "16i", 0.0428, 0.0871, 0.8694], ["F", "16i", 0.1405, 0.0816, 0.4625], ["F", "16i", 0.167, 0.0872, 0.2715], ["F", "16i", 0.1894, 0.198, 0.1011]], "relaxed_in": "r²SCAN", "starting_structure": "a guess, made by putting other elements into another crystal's structure, and relaxing or resizing it with learned potentials"}, "values": {"band_gap_eV": 8.71, "gap_type": "direct", "valence_top_at": "Γ", "conduction_bottom_at": "Γ", "least_direct_gap_eV": 8.71, "band_gap_with_spin_orbit_eV": 8.7}, "ground_state": {"method": "r²SCAN", "program": "dft", "energy_above_hull_meV_per_atom": 4, "band_gap_eV": 7.35, "magnetic_order": "none"}, "notes_on_the_results": {"notes": ["The gap with spin–orbit coupling is HSE06's, less the 0.01 eV that the coupling takes from the gap in r²SCAN on this structure."], "on_the_method": {"known_error": "In our tests on 19 halides to which it gave over 6 eV, HSE06 was 2 eV narrower than the measured gap on average."}}, "run_times": {"this_property": ["HSE06 single point with band energies (46 atoms, 12 k-points, bands at 3 k-points): 41 s on 32 vCPUs (AMD EPYC).", "r²SCAN+SOC single point with band energies (46 atoms, 18 k-points, with a search for the band edges over many further k-points): 44 s on 16 vCPUs (AMD EPYC).", "Together these used 34 vCPU-minutes.", "Of these, the runs added for a study of the band edges with spin–orbit coupling (methods run: r²SCAN+SOC) used 12 vCPU-minutes.", "A calculation may also rest on runs that weren't added for it."]}}